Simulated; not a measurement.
{"material": "amorphous SiO₂/largely crystalline HfO₂ with an oxide layer of 75% Lu and 25% Pm", "family": "dipole layers between amorphous silica and largely crystalline hafnia", "design": {"dopant": "Pm", "codopant": "Lu", "share": 75}, "added_cations_1e14_per_cm2": {"Lu": 5.44, "Pm": 1.81}, "method": "Learned potentials made this structure. NEP89 quenched the two films, and PET-MAD relaxed them, and then, with every mass set to 25 u, melted the middle of the stack at 5000 K, held it at 3200 K for 4.5 ps, cooled it to 1400 K in 9 ps and then to 100 K, and relaxed it. r²SCAN in our DFT code at 500 eV (PAW, Γ point, dipole correction) then relaxed it for up to 12 steps, towards 0.12 eV/Å. Atoms tagged 0 stayed where the potentials put them, and those tagged 2 moved as one body. The undoped stacks' and crystalline oxides' values were calculated beforehand in our DFT code, with the same PAW files. A threshold shift is the vacuum step of a blank, which is the same stack with a layer of HfO₂, less this stack's. The learned potential is poor for open 4f shells, so it melted La in place of Pm, and only the DFT relaxation tells the two apart. There Pm is trivalent, with its 4f electrons held in the core, so their levels are left out of the gap.", "check_against_measurements": "This method missed its check: for six elements, differences between mean shifts were 0.32 V off, where 0.25 was allowed and predicting no change gives 0.44. That supports a large change's direction, and not its size. The other quantities are unchecked. No measured shift was compared for Lu. No measured shift was compared for Pm.", "limits": "There is no silicon channel, gate metal or fixed charge, and the layer was put at the interface by hand. The potentials have no explicit long-range electrostatics. PET-MAD's energies favour large dipoles more than r²SCAN's do, so it probably exaggerates differences between layers. The slab's free faces can set its gap. The melt's height is fixed by an assumed volume for each oxide, which the added thickness mostly repeats.", "note": "This is one small glass. Its step scatters from glass to glass by 0.6 to 1.2 V, depending on the layer, so only the mean of many is a prediction. A state's shares are as our DFT code divides it among the atoms, and another division would give other shares.", "caution": "Some of these results are doubtful; see the notes after them.", "zero_of_the_shifts": "The blank only adds HfO₂ to HfO₂, which should shift nothing, yet its vacuum step lies 0.26 ± 0.05 V from that of the stack with no layer, for an unknown cause. So the zero of these shifts is unsure by about that much, and those from the blank were mostly more negative than the measured ones.", "threshold_shift_of_all_cells_V": {"mean": -0.288, "standard_error": 0.068, "cells": 128, "mean_from_the_stack_with_no_layer": -0.024}, "r2SCAN": {"vacuum_step_hafnia_less_silica_eV": -0.006, "slab_gap_eV": 3.641, "highest_filled_state_shares": {"Si": 0.0, "O": 0.95, "Hf": 0.04, "Lu": 0.01, "Pm": 0.0}, "lowest_empty_state_shares": {"Si": 0.06, "O": 0.57, "Hf": 0.02, "Lu": 0.18, "Pm": 0.17}, "threshold_shift_V": -2.136, "largest_force_left_eV_per_angstrom": 0.074, "dopants": {"Lu": {"effective_coordination_number": 5.09, "oxygen_bond_angstrom": 2.19, "share_of_its_oxygens_on_Si": 0.32, "share_of_its_oxygens_on_Hf": 0.68}, "Pm": {"effective_coordination_number": 5.03, "oxygen_bond_angstrom": 2.393, "share_of_its_oxygens_on_Si": 0.73, "share_of_its_oxygens_on_Hf": 0.45}}, "Si_O_Si_bridges": 39, "oxygens_on_one_Si": 18, "O_O_bonds": 0}, "structure_from_the_learned_potentials": {"cell_angstrom": [10.5, 10.5, 29.0], "elements": "Si Si O O O Si O Si Si O O Si O O Si O O O O O O Si O O Si Si Si Si O O O Si O O O O Si O Si O O O O O Si O O O Si O O Si O Si O O Si O O O Si O Si O O O O O Si O Si O Hf O Hf O O O O O O O O O Hf Hf Hf Hf O O O O O O O Hf Hf Hf O O O O O Hf Hf O O O O Hf O Hf O O O Hf O Hf Hf O Hf O O Hf O O O O Hf Hf Hf O Hf O O O O O Hf O Hf O O O O O O O Lu Lu Lu O O Lu O O O O Pm Lu Lu O O Pm", "tags": "11010011101110000100101101000010011000100000001101111100010111110011101111111111112121212122211211222122222122221212212212121221212111212111122211111111111111111111", "positions_angstrom": [[3.79, 1.357, 13.118], [5.764, 7.554, 9.402], [6.332, 1.3, 5.095], [6.24, 0.2, 15.411], [5.314, 8.679, 8.302], [4.929, 1.329, 5.948], [3.873, 2.273, 14.429], [7.153, 3.377, 10.124], [1.38, 0.046, 11.86], [9.841, 3.925, 6.822], [7.207, 4.544, 11.212], [7.975, 0.968, 12.002], [1.219, 3.472, 11.323], [1.359, 10.039, 5.341], [8.41, 9.022, 7.289], [3.289, 8.158, 5.522], [5.456, 6.79, 6.318], [7.72, 1.994, 10.786], [3.045, 9.826, 7.534], [9.927, 9.384, 6.86], [4.5, 6.668, 9.959], [8.284, 3.799, 7.283], [3.019, 2.394, 9.756], [9.223, 10.349, 15.562], [10.483, 0.13, 5.987], [6.036, 3.884, 17.642], [7.74, 1.018, 5.869], [6.879, 6.454, 7.013], [4.402, 2.863, 6.029], [0.426, 1.409, 6.857], [0.939, 0.89, 10.521], [3.821, 6.833, 6.301], [3.861, 0.31, 5.258], [7.659, 6.918, 15.775], [1.887, 7.583, 14.351], [8.003, 7.577, 6.684], [0.567, 2.962, 7.248], [3.082, 6.84, 7.779], [1.427, 2.399, 10.114], [7.867, 2.301, 6.856], [8.279, 9.181, 8.881], [9.19, 0.723, 5.115], [6.716, 6.516, 8.632], [3.444, 5.372, 5.674], [4.472, 10.071, 8.308], [1.948, 3.514, 6.674], [8.837, 1.764, 13.113], [0.127, 10.237, 12.866], [2.856, 9.693, 5.904], [2.759, 5.373, 12.608], [5.652, 2.852, 9.65], [3.442, 5.809, 8.981], [6.555, 8.245, 10.641], [8.79, 6.136, 14.963], [8.104, 3.951, 8.875], [0.556, 2.949, 8.866], [3.469, 4.04, 6.624], [2.294, 1.153, 12.594], [7.447, 10.14, 6.651], [5.759, 2.531, 16.718], [5.884, 10.031, 13.994], [4.476, 0.26, 9.802], [1.656, 5.035, 11.461], [2.045, 9.065, 11.704], [3.98, 4.497, 8.129], [5.157, 0.792, 7.482], [2.24, 5.475, 9.986], [8.452, 10.116, 11.285], [4.484, 1.873, 10.228], [7.414, 4.981, 6.588], [8.144, 8.788, 10.452], [9.089, 7.652, 11.058], [0.095, 5.041, 20.068], [10.101, 5.497, 15.747], [7.739, 7.332, 19.496], [9.024, 5.802, 19.332], [9.493, 0.514, 19.271], [9.011, 2.598, 15.751], [2.508, 2.893, 20.186], [7.38, 3.534, 18.466], [7.28, 0.652, 18.045], [0.993, 2.854, 14.837], [2.393, 9.588, 23.897], [5.787, 2.071, 20.126], [2.391, 2.904, 22.371], [10.242, 1.116, 14.519], [5.89, 8.153, 22.377], [5.732, 6.797, 16.225], [4.141, 6.75, 21.891], [2.049, 0.286, 19.81], [9.392, 9.584, 23.901], [7.641, 9.272, 22.084], [2.39, 1.528, 23.844], [1.927, 5.639, 19.478], [3.645, 0.031, 16.309], [4.143, 0.239, 23.468], [0.054, 3.623, 16.479], [9.075, 10.026, 17.499], [2.391, 6.778, 23.846], [0.641, 9.271, 22.081], [0.644, 6.75, 21.89], [0.837, 1.77, 17.23], [0.641, 4.021, 22.078], [5.891, 2.905, 22.371], [7.642, 0.237, 23.47], [2.389, 4.336, 23.898], [7.64, 6.752, 21.89], [9.394, 8.246, 20.314], [4.14, 1.5, 21.887], [7.642, 5.488, 23.47], [0.644, 1.5, 21.885], [9.392, 2.904, 22.371], [2.344, 4.169, 16.555], [5.893, 4.333, 23.9], [6.009, 8.144, 20.312], [4.141, 5.488, 23.472], [7.643, 1.5, 21.887], [4.386, 8.069, 19.11], [0.642, 5.487, 23.469], [9.392, 6.775, 23.844], [2.527, 1.753, 16.048], [4.142, 4.022, 22.083], [0.506, 3.879, 18.478], [9.392, 8.154, 22.375], [2.645, 8.163, 20.129], [4.144, 9.274, 22.08], [9.391, 1.524, 23.84], [9.447, 3.061, 20.305], [2.392, 8.154, 22.374], [3.827, 1.178, 19.851], [0.642, 0.239, 23.467], [1.498, 0.252, 15.114], [7.718, 1.907, 19.605], [0.527, 9.138, 17.585], [5.891, 9.582, 23.905], [3.885, 7.853, 17.121], [9.392, 4.334, 23.898], [4.693, 10.079, 18.866], [5.377, 0.638, 17.18], [3.587, 1.978, 17.967], [2.828, 4.161, 18.561], [5.892, 1.522, 23.838], [7.642, 4.022, 22.081], [5.889, 6.773, 23.846], [4.626, 1.966, 11.853], [9.258, 7.133, 13.764], [4.297, 6.274, 14.779], [8.1, 8.462, 17.944], [2.404, 5.427, 14.749], [2.154, 8.975, 16.18], [0.617, 1.833, 19.44], [4.775, 4.423, 18.499], [5.857, 8.425, 14.025], [0.782, 9.066, 19.695], [4.336, 10.321, 13.435], [5.976, 6.86, 18.215], [6.706, 0.458, 12.914], [8.134, 4.924, 14.024], [3.939, 7.696, 12.876], [8.688, 5.757, 12.061], [0.335, 8.03, 12.772], [6.216, 4.837, 16.322], [0.34, 5.87, 11.888], [7.054, 2.949, 14.69]]}, "structure_after_r2SCAN": {"cell_angstrom": [10.5, 10.5, 29.0], "elements": "Si Si O O O Si O Si Si O O Si O O Si O O O O O O Si O O Si Si Si Si O O O Si O O O O Si O Si O O O O O Si O O O Si O O Si O Si O O Si O O O Si O Si O O O O O Si O Si O Hf O Hf O O O O O O O O O Hf Hf Hf Hf O O O O O O O Hf Hf Hf O O O O O Hf Hf O O O O Hf O Hf O O O Hf O Hf Hf O Hf O O Hf O O O O Hf Hf Hf O Hf O O O O O Hf O Hf O O O O O O O Lu Lu Lu O O Lu O O O O Pm Lu Lu O O Pm", "tags": "11010011101110000100101101000010011000100000001101111100010111110011101111111111112121212122211211222122222122221212212212121221212111212111122211111111111111111111", "positions_angstrom": [[3.798, 1.337, 13.004], [5.753, 7.548, 9.401], [6.332, 1.3, 5.095], [6.265, 0.258, 15.24], [5.314, 8.679, 8.302], [4.929, 1.329, 5.948], [3.864, 2.265, 14.299], [7.146, 3.307, 10.078], [1.434, -0.026, 11.725], [9.841, 3.925, 6.822], [7.156, 4.427, 11.213], [7.969, 0.918, 11.904], [1.32, 3.399, 11.288], [1.359, 10.039, 5.341], [8.41, 9.022, 7.289], [3.289, 8.158, 5.522], [5.456, 6.79, 6.318], [7.741, 1.896, 10.642], [3.045, 9.826, 7.534], [9.927, 9.384, 6.86], [4.49, 6.659, 9.954], [8.284, 3.799, 7.283], [3.042, 2.348, 9.623], [9.231, 10.325, 15.386], [10.483, 0.13, 5.987], [6.068, 3.909, 17.443], [7.74, 1.018, 5.869], [6.879, 6.454, 7.013], [4.402, 2.863, 6.029], [0.426, 1.409, 6.857], [0.984, 0.816, 10.384], [3.821, 6.833, 6.301], [3.861, 0.31, 5.258], [7.711, 6.914, 15.634], [1.926, 7.577, 14.206], [8.003, 7.577, 6.684], [0.567, 2.962, 7.248], [3.082, 6.84, 7.779], [1.47, 2.343, 10.055], [7.867, 2.301, 6.856], [8.279, 9.181, 8.881], [9.19, 0.723, 5.115], [6.716, 6.516, 8.632], [3.444, 5.372, 5.674], [4.472, 10.071, 8.308], [1.948, 3.514, 6.674], [8.811, 1.738, 13.006], [0.173, 10.184, 12.718], [2.856, 9.693, 5.904], [2.807, 5.4, 12.473], [5.665, 2.809, 9.546], [3.438, 5.805, 8.969], [6.557, 8.218, 10.638], [8.82, 6.09, 14.843], [8.104, 3.951, 8.875], [0.556, 2.949, 8.866], [3.469, 4.04, 6.624], [2.322, 1.11, 12.439], [7.447, 10.14, 6.651], [5.803, 2.546, 16.539], [5.879, 10.02, 13.872], [4.488, 0.231, 9.801], [1.686, 4.981, 11.383], [2.108, 8.995, 11.579], [3.98, 4.497, 8.129], [5.157, 0.792, 7.482], [2.195, 5.448, 9.896], [8.498, 10.04, 11.277], [4.495, 1.859, 10.156], [7.414, 4.981, 6.588], [8.149, 8.736, 10.433], [9.107, 7.574, 10.956], [0.144, 5.07, 19.879], [10.14, 5.471, 15.611], [7.77, 7.346, 19.315], [9.095, 5.837, 19.129], [9.516, 0.518, 19.101], [9.033, 2.558, 15.644], [2.552, 2.901, 20.001], [7.394, 3.571, 18.297], [7.315, 0.685, 17.848], [0.998, 2.803, 14.678], [2.42, 9.615, 23.703], [5.808, 2.064, 19.902], [2.418, 2.931, 22.178], [10.272, 1.075, 14.369], [5.917, 8.18, 22.183], [5.777, 6.805, 16.049], [4.168, 6.776, 21.697], [2.069, 0.294, 19.626], [9.419, 9.611, 23.708], [7.668, 9.298, 21.89], [2.417, 1.555, 23.65], [1.977, 5.661, 19.262], [3.679, 0.013, 16.148], [4.17, 0.266, 23.275], [0.087, 3.587, 16.328], [9.083, 10.035, 17.336], [2.418, 6.805, 23.653], [0.668, 9.298, 21.887], [0.671, 6.777, 21.696], [0.859, 1.738, 17.075], [0.668, 4.048, 21.885], [5.918, 2.932, 22.178], [7.669, 0.264, 23.276], [2.416, 4.363, 23.704], [7.667, 6.778, 21.697], [9.401, 8.279, 20.119], [4.167, 1.527, 21.694], [7.669, 5.515, 23.276], [0.671, 1.526, 21.692], [9.418, 2.931, 22.177], [2.357, 4.12, 16.377], [5.92, 4.36, 23.707], [6.039, 8.16, 20.119], [4.168, 5.515, 23.278], [7.67, 1.527, 21.693], [4.418, 8.057, 18.935], [0.669, 5.514, 23.275], [9.419, 6.802, 23.65], [2.547, 1.722, 15.906], [4.169, 4.049, 21.89], [0.556, 3.877, 18.306], [9.418, 8.181, 22.182], [2.674, 8.18, 19.94], [4.172, 9.301, 21.886], [9.418, 1.551, 23.646], [9.465, 3.093, 20.114], [2.42, 8.181, 22.18], [3.848, 1.162, 19.68], [0.669, 0.266, 23.274], [1.526, 0.211, 14.96], [7.741, 1.926, 19.418], [0.526, 9.125, 17.414], [5.918, 9.609, 23.712], [3.907, 7.845, 16.941], [9.419, 4.361, 23.705], [4.722, 10.072, 18.689], [5.404, 0.659, 17.033], [3.635, 1.976, 17.785], [2.853, 4.156, 18.381], [5.92, 1.549, 23.645], [7.669, 4.049, 21.888], [5.916, 6.8, 23.653], [4.634, 2.002, 11.768], [9.293, 7.063, 13.627], [4.318, 6.243, 14.631], [8.079, 8.491, 17.76], [2.439, 5.392, 14.619], [2.171, 8.957, 16.043], [0.628, 1.842, 19.289], [4.789, 4.459, 18.261], [5.832, 8.413, 13.963], [0.806, 9.071, 19.515], [4.329, 10.294, 13.308], [6.01, 6.854, 18.026], [6.666, 0.411, 12.742], [8.166, 4.866, 13.924], [3.901, 7.709, 12.875], [8.7, 5.662, 11.953], [0.351, 7.97, 12.623], [6.279, 4.832, 16.106], [0.352, 5.778, 11.801], [7.125, 2.92, 14.63]]}, "notes_on_the_results": {"known_limit": "Where our DFT code holds a lanthanide's 4f shell in the core, it uses pslibrary's PAW files with an added f projector. That projector was set by agreement with VASP, so a repeat in VASP isn't wholly independent. "}, "run_times": ["melt and quench of 2 cells with the learned potential PET-MAD, 64 runs (164 atoms): 2,552 to 5,030 s each on 4 vCPUs (AMD EPYC, Intel Xeon).", "r²SCAN relaxation in our DFT code, 128 runs (164 atoms): 147 to 1,136 s each on 16 vCPUs (AMD EPYC, Intel Xeon).", "HSE06 single point in our DFT code, 4 runs (164 atoms): 464 to 1,301 s each on 16 vCPUs (AMD EPYC, Intel Xeon)."]}